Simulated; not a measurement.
{"formula": "Ba3YRu2O9", "space_group": "P-3m1", "property": "relaxed structure and formation energy", "method": {"name": "r²SCAN", "program": "dft", "known_error": "On oxides and halides in our tests, it missed measured formation enthalpies by 0.07 eV per atom and volumes by 1% on average. Its competing phases and elements may have used any of our builds. Put on one zero, their energies agreed within 0.13 meV per atom in nine of ten, but about one magnetic run in fifty ended in another state."}, "notes": ["A learned potential took the relaxation's first steps, and DFT finished it. No distortion of lower symmetry was looked for, except any that an order of spins or orbitals brings, so the crystal may be unstable against one.", "The hull is built from a list of measured and predicted phases of these elements, in the same method. Most of those were relaxed by a learned potential and then loosely by DFT, which in a few left the potential's cell as it was.", "In our tests the cohesive energies of 22 transition metals missed by 0.4 eV per atom on average, and a compound carries its elements' errors in proportion.", "The states at the Fermi level are averaged over about 0.1 eV.", "A label such as Ba1 counts that element's sites, in the structure's order.", "The formation energy is relative to bcc Ba, hcp Y (ferromagnetic in r²SCAN, unlike the real metal; the moments lower that metal by about 40 meV per Y atom), hcp Ru and O₂ molecules.", "Without a U, r²SCAN can turn an insulating oxide or halide with moments into a metal.", "The calculation leaves out spin–orbit coupling, which is strong on Ru, and can change or remove the moments, and with them the order and any gap.", "r²SCAN can give a metal moments that are too large, or that the real one lacks, and can choose the wrong order."], "caution": "Some of these results are doubtful; see the notes after them.", "structure": {"cell": {"a": 5.817, "c": 7.165}, "sites": [["Ba", "1a", 0, 0, 0], ["Ba", "2d", "1/3", "2/3", 0.3237], ["Y", "1b", 0, 0, 0.5], ["Ru", "2d", "1/3", "2/3", 0.8386], ["O", "3e", 0.5, 0, 0], ["O", "6i", 0.1768, 0.8232, 0.6822]], "relaxed_in": "r²SCAN", "before_relaxation": {"source": "a calculated one from the Alexandria database", "space_group": "P-3m1", "cell": {"a": 5.889, "c": 7.254}, "sites": [["Ba", "1a", 0, 0, 0], ["Ba", "2d", "1/3", "2/3", 0.3224], ["Y", "1b", 0, 0, 0.5], ["Ru", "2d", "1/3", "2/3", 0.8379], ["O", "3e", 0.5, 0, 0], ["O", "6i", 0.1764, 0.8236, 0.6816]]}}, "values": {"formation_energy_eV_per_atom": -2.509, "energy_above_hull_meV_per_atom": 11, "cohesive_energy_eV_per_atom": 5.73, "band_gap_eV": 0.0, "states_at_fermi_level_per_eV_per_atom": 0.18, "unenhanced_sommerfeld_coefficient_mJ_per_K2_per_mol_of_atoms": 0.43, "density_g_per_cm3": 6.7, "volume_Å3_per_atom": 14.0, "magnetic_order": "ferromagnetic", "kind_of_order_is_decided_in_this_method": false, "net_moment_μB_per_formula_unit": 5.0, "dimensions_of_bonding": 3, "is_polar": false, "nearest_neighbours_Å": {"Ru–O": 1.93, "Y–O": 2.21, "Ba–O": 2.86}, "neighbours": {"Ba1": "12 O (6 at 2.89 and 6 at 2.91 Å) [BaO₁₂ cuboctahedron]", "Ba2": "12 O (3 at 2.86, 6 at 2.91 and 3 at 3.01 Å) [BaO₁₂ cuboctahedron]", "Y": "6 O at 2.21 Å [YO₆ octahedron]", "Ru": "6 O (3 at 1.93 and 3 at 2.04 Å) [RuO₆ octahedron]", "O1": "2 Ru at 2.04 Å (180° apart) and 4 Ba (2 at 2.86 and 2 at 2.91 Å)", "O2": "1 Ru at 1.93 Å, 1 Y at 2.21 Å and 4 Ba (1 at 2.89, 2 at 2.91 and 1 at 3.01 Å)"}, "shortest_distances_of_other_pairs_Å": {"Ba–Ru": 3.48, "Ba–Y": 3.58}, "lowest_mixture_of_other_formulas": [{"formula": "Ba2YRuO6", "space_group": "Fm-3m", "share_of_atoms": 0.667, "formation_energy_eV_per_atom": -2.753, "structure_is_from": "the Materials Project"}, {"formula": "BaRuO3", "space_group": "P6_3/mmc", "share_of_atoms": 0.333, "formation_energy_eV_per_atom": -2.047, "structure_is_from": "the Materials Project"}], "energy_above_that_mixture_meV_per_atom": 8}, "notes_on_the_results": {"notes": ["Another state ties with parallel spins, which are shown by convention.", "Through its 12 O, Ba1 shares faces with 6 Ba, 2 Y and 6 Ru, and corners with 12 Ba. Through its 12 O, Ba2 shares faces with 6 Ba, 3 Y and 5 Ru, and corners with 12 Ba. Through its 6 O, Y shares faces with 8 Ba, and corners with 6 Ru. Through its 6 O, Ru shares faces with 8 Ba, and corners with 3 Y and 3 Ru (Ru–O–Ru 180°).", "The crystal lies 11 meV per atom above another structure of this formula, one from the Materials Project in space group P6_3/mmc. That structure has a formation energy of −2.520 eV per atom and 14.6 Å³ per atom, and is listed with 30 atoms in its primitive cell. On its own mesh of k-points, that structure's gap is 0.7 eV in r²SCAN (a full calculation may find another magnetic order, and a gap that differs by about 1 eV). The Materials Project or the COD lists a sample in that space group.", "The magnetic order is undecided, since the lowest states are too close to rank with confidence.", "The Ru ions lie on a symmetry axis and, by a rough count from the net moment, may have their d level partly filled, and no run started from a Jahn–Teller distortion that alternates from ion to ion. So r²SCAN could have missed a gap that needs such a distortion, or an order of the orbitals or charges."]}, "run_times": {"relaxation_and_ground_state": ["The learned potential PET-MAD, first guess at the structure, which DFT may not use (15 atoms): 13 s on 4 vCPUs (AMD EPYC).", "r²SCAN single point, 4 runs (15 atoms): from 15 s (4×4×4 k-mesh, spin-polarised) to 23 s (144 k-points, spin-polarised, light settings) on 4 vCPUs, summing to 76 s.", "r²SCAN single point, 13 runs (spin-polarised): from 9 s (15 atoms, 525 k-points) to 2.3 min (60 atoms, 144 k-points) on 16 vCPUs, summing to 7.5 min.", "r²SCAN relaxation, 4 runs (spin-polarised): from 18 s (15 atoms, 243 k-points, 6 steps) to 2.1 min (60 atoms, 144 k-points, 4 steps) on 16 vCPUs (AMD EPYC), summing to 4.2 min.", "r²SCAN single point with band energies, 2 runs (15 atoms, 576 k-points, spin-polarised): 18 s (bands at 3 k-points) and 30 s (bands at 117 k-points) on 16 vCPUs (AMD EPYC).", "Together these used 3.4 vCPU-hours."]}}